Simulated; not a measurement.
{"formula": "AgAlCr4Se8", "space_group": "F-43m", "property": "orbital make-up of the electronic states", "method": {"name": "r²SCAN, with Löwdin's projections of the states", "program": "our DFT code", "known_error": "In our tests on 61 crystals, our DFT code and VASP agreed within 0.05 eV on a centre and 1 point on a share nine times in ten, but another choice of orbitals often changes a share by 10 to 60% of itself, and typically moves a centre by 0.1 eV, or by 0.3 for an early metal's d and 0.7 for a metal's p."}, "notes": ["Our DFT code projects the states on free atoms' orbitals, made orthogonal by Löwdin's method, and our own script averages over energy, so counts and shares are approximate.", "A shell's centre is the mean energy of the middle 80% of its filled states, over all its element's atoms, and its marks are the means around their 10% and 90% points. Its count includes its share of the bonds, so a formally empty shell has one too.", "Energies are from the valence-band top, and states are counted down to −12 eV, or −17 for Al 3p, Cr 3d and Se 4p. A shell may have gaps between its marks, so its centre is a mean and needn't be a level. Weight in a distant band can pull a mark far out, and the centre too.", "The shares of the highest filled and the lowest empty state are means over any states that are degenerate with them. Those within 0.3 eV can differ, since a flatter band nearby can outweigh that state.", "The rest of the states lies in shells that aren't named, such as most elements' outer s, or in no orbital, as between the atoms. At the lowest empty state it is so large that the named shells are a poor description. Most metals' empty p shells aren't projected on, so their neighbours' counts and shares take in part of that weight.", "These states are calculated without spin–orbit coupling, which would split Se 4p.", "The remaining notes are on the crystal's structure and ground state.", "r²SCAN can choose the wrong magnetic order, or give one to a crystal that really has none."], "caution": "The crystal's structure or ground state is in some doubt; see the notes after the results.", "values": {"filled_shells": {"Ag 4d": {"electrons_per_atom": 9.8, "centre_eV": -3.59, "lower_mark_eV": -4.8, "upper_mark_eV": -1.6}, "Al 3p": {"electrons_per_atom": 1.6, "centre_eV": null, "lower_mark_eV": null, "upper_mark_eV": -2.0}, "Cr 3d": {"electrons_per_atom": 4.7, "centre_eV": -2.06, "lower_mark_eV": -4.5, "upper_mark_eV": -0.9}, "Se 4p": {"electrons_per_atom": 4.7, "centre_eV": -2.91, "lower_mark_eV": -5.0, "upper_mark_eV": -0.9}}, "shares_within_0.3_eV_of_the_valence_band_top_percent": {"Se 4p": 67, "Cr 3d": 23, "Ag 4d": 6, "the rest": 4}, "shares_within_0.3_eV_of_the_conduction_band_bottom_percent": {"Cr 3d": 57, "Se 4p": 22, "Al 3p": 4, "Ag 4d": 1, "the rest": 16}, "shares_of_the_highest_filled_state_percent": {"Se 4p": 83, "Ag 4d": 9, "Cr 3d": 4, "the rest": 3}, "shares_of_the_lowest_empty_state_percent": {"Cr 3d": 52, "Se 4p": 6, "the rest": 42}, "other_spins_edge_below_the_valence_band_top_eV": 0.03, "other_spins_edge_above_the_conduction_band_bottom_eV": 0.03, "top_and_bottom_have_opposite_spins": false}, "structure": {"cell": {"a": 10.638}, "sites": [["Ag", "4a", 0, 0, 0], ["Al", "4c", 0.25, 0.25, 0.25], ["Cr", "16e", 0.6285, 0.6285, 0.6285], ["Se", "16e", 0.3825, 0.3825, 0.3825], ["Se", "16e", 0.8615, 0.8615, 0.8615]], "relaxed_in": "r²SCAN", "starting_structure": "a calculated one, made by putting other elements into a structure from the Materials Project or the Crystallography Open Database and relaxing it with the learned potential PET-OMat"}, "ground_state": {"method": "r²SCAN", "program": "our DFT code", "energy_above_hull_meV_per_atom": 0, "magnetic_order": "ferromagnetic"}, "notes_on_the_results": {"notes": ["Part of Al 3p lies far down, among the s bands, which pull its lower mark down to −13.2 eV, and can pull its centre too, which comes out at −6.41 eV, so neither is given as a value.", "The remaining notes are on the crystal's structure and ground state.", "Without a U, the gap in r²SCAN of a compound with moments on an open d shell can be several times too narrow."]}, "run_times": {"this_property": ["Our DFT code, r²SCAN single point with density of states (14 atoms, 5×5×5 k-mesh, 9×9×9 k-mesh for the density of states, spin-polarised): 61 s on 16 vCPUs (AMD EPYC)."]}}